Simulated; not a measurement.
{"formula": "Rb2Hg2SnTe4", "space_group": "C2/m", "property": "point defect", "of": {"defect": "Hg on Sn's site"}, "method": {"name": "DD-RSH-CAM supercell at one k-point, with the atoms held where r²SCAN+rVV10 left them after a search in PBEsol, and corrected for its size", "program": "VASP 6.6.1, with our DFT code for the band gap and the permittivities, and pydefect 0.10.1 for the correction"}, "notes": ["Charges from +2 to −2 were calculated, in a supercell of 54 atoms whose images lie 12.1 Å apart. There, at one mean-value k-point, away from Γ, VASP relaxed 19 defect structures with PBEsol, and then, with r²SCAN+rVV10, the best at each charge that the defect held. A relaxation stops, often at its first step in the second functional, once it is predicted to gain under 4 meV more in the first or 8 meV in the second, and that gain is counted. One that runs out of steps may have up to 50 meV left. The size correction (after Kumagai and Oba) uses a static permittivity of 11 to 76 by axis.", "An electron that might trap itself beside it wasn't sought. Only the nearest neighbours are listed, so longer bonds may be left out."], "caution": "The crystal's structure or ground state is in some doubt; see the notes after the results.", "structure": {"cell": {"a": 17.044, "b": 4.646, "c": 8.559, "beta": 109.46}, "sites": [["Rb", "4i", 0.1297, 0, 0.5712], ["Hg", "4i", 0.334, 0, 0.0225], ["Sn", "2a", 0, 0, 0], ["Te", "4i", 0.2006, 0, 0.1894], ["Te", "4i", 0.4922, 0, 0.2533]], "relaxed_in": "r²SCAN+rVV10", "starting_structure": "a calculated one from the Alexandria database"}, "values": {"host_band_gap_eV": 0.94, "stable_charges": [0], "transition_levels": []}, "ground_state": {"method": "r²SCAN+rVV10", "program": "our DFT code", "energy_above_hull_meV_per_atom": 28, "magnetic_order": "none"}, "notes_on_the_results": {"notes": ["VASP then ran DD-RSH-CAM on two of the defect's structures and on the perfect cell, with the atoms held. Those are the states that were stable in r²SCAN or might become so, and the hybrid hasn't tested any other charge. The valence-band top is the perfect cell's highest level, moved by r²SCAN's step from its k-point to the true top, and the gap of 0.9 eV is DD-RSH-CAM's by our DFT code. These values leave out spin–orbit coupling, which hardly changes the ground state's gap. DD-RSH-CAM's share of exact exchange falls from 100% at short range to 11% at long range, which is the inverse of the crystal's electronic permittivity, and is half way between at 0.4 Å.", "The defect is neutral at every Fermi level, with no level found in the gap. No positive state was found to be stable in the gap (though the crossing (+2/0) lies only 0.08 eV inside the valence band). No negative state was found to be stable in the gap.", "Counting from the valence-band top, the study from r²SCAN+rVV10's energies, in HSE06's gap of 0.7 eV, has no level in the gap.", "At a charge of 0, it has 4 Te at 2.78 to 3.39 Å and 4 Hg at 3.43 to 3.88 Å, where Sn had 6 Te at 3.21 to 3.26 Å and 4 Hg at 3.71 Å (of which 2 Te are now 3.66 to 4.17 Å away), and lies 0.6 Å off the site, and one Hg atom has moved 0.7 Å towards the defect's site.", "The remaining notes are on the crystal's structure and ground state.", "In r²SCAN+rVV10, a gap as narrow as this crystal's is often half the real one, or less."], "on_the_method": {"known_error": "This sort of defect wasn't checked systematically, but donors' levels deeper than 0.1 eV were 0.4 eV from measured ones on average, and anion vacancies' 0.2 eV."}}, "run_times": {"this_property": ["Our DFT code, r²SCAN DFPT permittivity and Born charges with their ground state (9 atoms, 80 k-points, 640-point k-mesh for the density and further k-points of its own for the field's response): 5.1 min on 16 vCPUs (Intel Xeon).", "Our DFT code, RPA@r²SCAN dielectric matrix at one q-point with its ground state (9 atoms, 3 k-points, 1,333 empty bands, 150 eV screening cutoff): 72 s on 16 vCPUs (Intel Xeon).", "Our DFT code, DD-RSH-CAM single point (9 atoms, 72 k-points): 2.0 min on 32 vCPUs (Intel Xeon).", "Our DFT code, DD-RSH-CAM's screened stand-in single point with band energies (9 atoms, 72 k-points, bands at 7 k-points): 3.8 min on 32 vCPUs (Intel Xeon).", "Our DFT code, r²SCAN single point, 2 runs (9 atoms): 14 s (36 k-points) and 34 s (135 k-points) on 4 vCPUs (Intel Xeon).", "Our DFT code, r²SCAN single point with band energies, 2 runs (9 atoms, 80 k-points): 13 s (bands at 63 k-points) and 17 s (bands at 142 k-points) on 16 vCPUs (Intel Xeon).", "Our DFT code, r²SCAN single point with band energies, 2 runs (9 atoms, 80 k-points): 36 s (bands at 4 k-points) and 46 s (bands at 30 k-points) on 4 vCPUs (Intel Xeon).", "Our DFT code, HSE06 single point with band energies (9 atoms, 72 k-points, bands at 7 k-points): 3.4 min on 32 vCPUs (Intel Xeon).", "Our DFT code, r²SCAN DFPT Γ-point phonons, permittivity and Born charges with their ground state (9 atoms, 80 k-points, 640-point k-mesh for the density and further k-points of its own for the field's response): 5.3 min on 16 vCPUs (Intel Xeon).", "Our DFT code, r²SCAN DFPT Γ-point phonons with their ground state (9 atoms, 288 k-points): 3.2 min on 16 vCPUs (Intel Xeon).", "pydefect, finite-size charge corrections, 26 runs: 2 to 6 s each on 4 vCPUs (AMD EPYC), summing to 80 s.", "Its runs, timed or not, include those on the perfect crystal, and the semilocal search for the defect's structures."]}}